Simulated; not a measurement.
{"formula": "Ca3Cu4Ga2", "space_group": "C2/m", "property": "electric field gradients and quadrupole couplings", "method": {"name": "r²SCAN", "program": "dft", "known_error": "In our tests on 74 crystals, 83 quadrupole couplings of various elements lay typically 10% from the measured ones, and within 25% four times in five, though small ones can be far off."}, "notes": ["The gradients are for atoms at rest. Vzz is the tensor's principal value of largest size. A coupling is the size of eQVzz/h, for the isotope's tabulated quadrupole moment Q (Stone, IAEA, INDC(NDS)-0833, 2021). A site's number counts its element's sites in the structure's order."], "caution": "Some of these results are doubtful; see the notes after them.", "values": {"sites": {"Ca1": {"Vzz_1e21_V_per_m2": -2.76, "asymmetry": 0.23, "isotope": "43Ca", "quadrupole_coupling_size_MHz": 2.72, "highest_NQR_line_MHz": 0.58}, "Ca2": {"Vzz_1e21_V_per_m2": -1.56, "asymmetry": 0.97, "isotope": "43Ca", "quadrupole_coupling_size_MHz": 1.54, "highest_NQR_line_MHz": 0.297}, "Cu1": {"Vzz_1e21_V_per_m2": 6.59, "asymmetry": 0.52, "Vzz_axis": "at 88° to its shortest bond (to Ga)", "isotope": "63Cu", "quadrupole_coupling_size_MHz": 35.1, "highest_NQR_line_MHz": 18.3}, "Cu2": {"Vzz_1e21_V_per_m2": 6.08, "asymmetry": 0.35, "Vzz_axis": "at 78° to its shortest bond (to Ga)", "isotope": "63Cu", "quadrupole_coupling_size_MHz": 32.4, "highest_NQR_line_MHz": 16.5}, "Ga": {"Vzz_1e21_V_per_m2": 6.51, "asymmetry": 0.3, "isotope": "69Ga", "quadrupole_coupling_size_MHz": 26.9, "highest_NQR_line_MHz": 13.7}}}, "structure": {"cell": {"a": 10.419, "b": 4.243, "c": 8.217, "beta": 101.67}, "sites": [["Ca", "2a", 0, 0, 0], ["Ca", "4i", 0.3768, 0, 0.6173], ["Cu", "4i", 0.0855, 0, 0.6375], ["Cu", "4i", 0.2545, 0, 0.9172], ["Ga", "4i", 0.3211, 0, 0.2224]], "relaxed_in": "r²SCAN", "starting_structure": "a calculated one from the Open Quantum Materials Database"}, "ground_state": {"method": "r²SCAN", "program": "dft", "energy_above_hull_meV_per_atom": 0, "magnetic_order": "none"}, "notes_on_the_results": {"notes": ["By Löwdin's projections, Cu1's d orbitals hold 9.75 electrons, and dxy + dx²−y² − (dxz + dyz)/2 − dz² is −0.03, with z along the axis of Vzz; Cu2's d orbitals hold 9.73 electrons, and dxy + dx²−y² − (dxz + dyz)/2 − dz² is −0.05, with z along the axis of Vzz. These counts move charge from anions to cations, so they compare only between sites with like neighbours, and to about 0.03 electron. A positive imbalance makes Vzz more positive, but uneven p orbitals, which aren't counted, often outweigh it.", "At Ca1, Ca2 and Ga, a coarser mesh of k-points may change the gradient by up to a quarter, or by 0.04 × 10²¹ V/m² where it is small.", "Where the asymmetry is near 1, Vzz's sign and axis say little."]}, "run_times": {"this_property": ["r²SCAN single point with electric field gradients, 2 runs (9 atoms): 26 s (1,176 k-points) and 46 s (2,400 k-points) on 16 vCPUs (AMD EPYC).", "r²SCAN single point (9 atoms, 480 k-points): 16 s on 16 vCPUs (AMD EPYC).", "Together these used 23 vCPU-minutes."]}}